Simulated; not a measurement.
{"formula": "Ni5Rh4Zn", "space_group": "C2/m", "property": "Bader charges", "method": {"name": "r²SCAN, with Bader's analysis of the density", "program": "our DFT code", "known_error": "In our tests on over 100 crystals, our DFT code's and VASP's mean charges of an element differed by 0.01 e in the median, and by about 0.3 e at most, in perchlorates, where our DFT code's match a calculation with all the electrons."}, "notes": ["Sites are numbered by element in the order of the structure's list, and are given only where an element's atoms differ by 0.05 e or more.", "A Bader charge is not an oxidation state: in a salt it's usually smaller, and in an alloy it also counts how the atoms share the space.", "Our own script averages the atoms' charges, and gives any maximum of the density on a bond between two like atoms of a non-metal or metalloid to those atoms.", "Electrons between the atoms, as in an electride, count as an atom's unless the density has a maximum there.", "The remaining notes are on the crystal's structure and ground state.", "r²SCAN can give a metal moments that are too large, or that the real one lacks, and can choose the wrong order."], "caution": "The crystal's structure or ground state is in some doubt; see the notes after the results.", "values": {"mean_charges_e": {"Ni": 0.14, "Rh": -0.28, "Zn": 0.42}, "charges_of_unlike_sites_e": {"Ni1": 0.07, "Ni2": 0.18, "Ni3": 0.12, "Rh1": -0.23, "Rh2": -0.32}, "mean_basin_volumes_Å3": {"Ni": 10.7, "Rh": 14.7, "Zn": 10.4}}, "structure": {"cell": {"a": 13.197, "b": 3.677, "c": 5.193, "beta": 102.77}, "sites": [["Ni", "2a", 0, 0, 0], ["Ni", "4i", 0.1975, 0, 0.0965], ["Ni", "4i", 0.3995, 0, 0.7067], ["Rh", "4i", 0.2012, 0, 0.6019], ["Rh", "4i", 0.4017, 0, 0.1906], ["Zn", "2c", 0, 0, 0.5]], "relaxed_in": "r²SCAN", "starting_structure": "a calculated one from the Alexandria database"}, "ground_state": {"method": "r²SCAN", "program": "our DFT code", "energy_above_hull_meV_per_atom": 64, "magnetic_order": "ferromagnetic"}, "notes_on_the_results": {"notes": ["The remaining notes are on the crystal's structure and ground state.", "The ground state leaves out spin–orbit coupling, which is strong on Rh, and can change or remove the moments, and with them the order and any gap."]}, "run_times": {"this_property": ["Our DFT code, r²SCAN single point with Bader charges (10 atoms, 768 k-points, spin-polarised): 1.9 min on 16 vCPUs (Intel Xeon)."]}}